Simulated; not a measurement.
{"formula": "Y5Rh2Sb", "space_group": "I4/mcm", "property": "Bader charges", "method": {"name": "r²SCAN, with Bader's analysis of the density", "program": "our DFT code", "known_error": "In our tests on over 100 crystals, our DFT code's and VASP's mean charges of an element differed by 0.01 e in the median, and by about 0.3 e at most, in perchlorates, where our DFT code's match a calculation with all the electrons."}, "notes": ["Sites are numbered by element in the order of the structure's list, and are given only where an element's atoms differ by 0.05 e or more.", "A Bader charge is not an oxidation state: in a salt it's usually smaller, and in an alloy it also counts how the atoms share the space.", "Our own script averages the atoms' charges, and gives any maximum of the density on a bond between two like atoms of a non-metal or metalloid to those atoms.", "Electrons between the atoms, as in an electride, count as an atom's unless the density has a maximum there.", "The values leave out spin–orbit coupling."], "values": {"mean_charges_e": {"Y": 1.39, "Rh": -2.41, "Sb": -2.15}, "charges_of_unlike_sites_e": {"Y1": 1.47, "Y2": 1.37}, "mean_basin_volumes_Å3": {"Y": 18.8, "Rh": 32.4, "Sb": 42.9}}, "structure": {"cell": {"a": 7.748, "c": 13.439}, "sites": [["Y", "4c", 0, 0, 0], ["Y", "16l", 0.1567, 0.6567, 0.1366], ["Rh", "8h", 0.3602, 0.8602, 0], ["Sb", "4a", 0, 0, 0.25]], "relaxed_in": "r²SCAN", "starting_structure": "a calculated one from the Alexandria database"}, "ground_state": {"method": "r²SCAN", "program": "our DFT code", "energy_above_hull_meV_per_atom": 29, "magnetic_order": "none"}, "run_times": {"this_property": ["Our DFT code, r²SCAN single point with Bader charges (16 atoms, 245 k-points): 47 s on 4 vCPUs (AMD EPYC)."]}}